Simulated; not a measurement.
{"formula": "SrMn6O11", "space_group": "Cmc2_1", "property": "lattice thermal conductivity", "of": {"temperature_K": 600}, "method": {"name": "the phonons' Boltzmann equation with three-phonon, four-phonon and isotope scattering but none by spins, and wave-like tunnelling between branches, on forces from r²SCAN+U", "program": "The DFT code, phono3py 4.13 and FourPhonon 1.3, with our own scripts for the force constants", "known_error": "In our test of r²SCAN near 300 K on 44 crystals that are bonded in three dimensions, it lay typically 13% above single crystals' measured values and 50% above polycrystals', and one in ten was off by a factor of 2. None of those was a metal or a magnet, or held hydrogen."}, "notes": ["The crystal is taken as perfectly ordered, and any mixing of its elements on one kind of site, as in a solid solution, would usually lower the conductivity, and greatly if their masses differ widely.", "The conductivity is a mean over directions, for the perfect lattice as it is at 0 K, whether or not that survives to this temperature.", "The force constants were fitted to the forces in 68 randomly displaced supercells, with Born charges found by perturbation theory with PBEsol+U, on the crystal as relaxed in that, with a U of 3.9 eV on Mn.", "The forces are those of the antiferromagnetic state that was calculated, at 0 K. Heat that the spins carry is left out, and so is their scattering of phonons. That scattering would lower the lattice's part, above all where the spins are disordered. In our test at 300 K, MnF₂, MnO and MnTe, and NiO and Fe₂O₃ with a U, came out at 0.7 to 1.4 times their measured conductivities, but Cr₂O₃ at 3.4 times.", "The strongest bonds set the cubic forces' share, which says little of a loosely held atom.", "The carriers' medians are weighted by the heat that each mode carries, and that of the free path needn't be the product of the other two. These medians follow whichever modes still carry the heat, so more scattering can raise them.", "Branches are counted from the lowest at each wavevector.", "The phonons' mesh has 126 wavevectors, and a listed mode's share of the heat is that of all its equivalent wavevectors together. The modes nearest Γ also stand for the longer waves that the mesh misses, so their shares, and those of the lowest frequencies, depend on the mesh.", "Tunnelling between branches is in the conductivity, and is left out of the shares of the heat and of the medians.", "An element's sites are numbered in the order in which the structure lists them.", "The heat capacity and the diffusivity too are the vibrations' alone.", "Wavevectors q are in the reciprocal axes of the conventional cell.", "The remaining notes are on the crystal's structure and ground state.", "In our tests on oxides, the gap in r²SCAN with a U missed measured ones by 0.5 eV on average, and was about as often too wide as too narrow.", "r²SCAN+U can choose the wrong magnetic order, or give one to a crystal that really has none.", "With a U, an order of the d orbitals can distort a crystal far more than it really does."], "caution": "The crystal's structure or ground state is in some doubt; see the notes after the results.", "values": {"conductivity_W_per_m_K": 2.3, "conductivity_by_axis_W_per_m_K": {"a": 3.0, "b": 1.9, "c": 2.1}, "isotopically_pure_conductivity_W_per_m_K": 2.3, "conductivity_in_100_nm_grains_W_per_m_K": 2.1, "conductivity_by_axis_within_one_100_nm_grain_W_per_m_K": {"a": 2.7, "b": 1.8, "c": 1.8}, "frequency_below_which_heat_is_carried_in_100_nm_grains_cm-1": {"50%": 81, "90%": 304}, "percent_of_heat_by_the_lowest_three_branches_in_100_nm_grains": 52, "lattice_thermal_diffusivity_mm2_per_s": 0.64, "isochoric_heat_capacity_MJ_per_m3_K": 3.62, "heat_carriers": {"median_free_path_nm": 9.6, "median_speed_km_per_s": 3.4, "median_lifetime_ps": 2.7, "percent_of_heat_capacity_that_carries_half_the_heat": 0.59}, "frequency_below_which_heat_is_carried_cm-1": {"50%": 72, "90%": 285}, "percent_of_heat_by_frequency_cm-1": {"0 to 50": 28, "50 to 100": 41, "100 to 150": 8, "150 to 200": 6, "200 to 250": 4, "250 to 300": 4, "300 to 350": 2, "350 to 400": 2, "400 to 450": 1, "over 450": 4}, "percent_of_heat_by_branch": {"1": 17, "2": 24, "3": 16, "4": 5, "5": 7, "6": 1, "7 to 108": 30}, "modes_that_carry_the_most_heat": [{"branch": 3, "at": "q = (1/7, 0, 0)", "equivalent_wavevectors": 2, "frequency_cm-1": 65, "speed_km_per_s": 7.2, "lifetime_ps": 6.0, "percent_of_heat": 6.0}, {"branch": 1, "at": "q = (0, 0, 1/3)", "equivalent_wavevectors": 2, "frequency_cm-1": 29, "speed_km_per_s": 3.4, "lifetime_ps": 17, "percent_of_heat": 4.1}, {"branch": 2, "at": "q = (1/7, 0, 0)", "equivalent_wavevectors": 2, "frequency_cm-1": 29, "speed_km_per_s": 3.6, "lifetime_ps": 14, "percent_of_heat": 3.4}, {"branch": 5, "at": "q = (1/7, 0, 1/3)", "equivalent_wavevectors": 4, "frequency_cm-1": 81, "speed_km_per_s": 5.8, "lifetime_ps": 2.8, "percent_of_heat": 3.3}, {"branch": 2, "at": "q = (0, 0, 1/3)", "equivalent_wavevectors": 2, "frequency_cm-1": 33, "speed_km_per_s": 3.7, "lifetime_ps": 11, "percent_of_heat": 3.2}, {"branch": 2, "at": "q = (1/7, 0, 1/3)", "equivalent_wavevectors": 4, "frequency_cm-1": 50, "speed_km_per_s": 4.0, "lifetime_ps": 4.8, "percent_of_heat": 2.8}, {"branch": 2, "at": "q = (0, 1/3, 0)", "equivalent_wavevectors": 2, "frequency_cm-1": 40, "speed_km_per_s": 3.7, "lifetime_ps": 7.5, "percent_of_heat": 2.7}, {"branch": 2, "at": "q = (1/7, 1/3, 1/3)", "equivalent_wavevectors": 8, "frequency_cm-1": 62, "speed_km_per_s": 3.5, "lifetime_ps": 3.0, "percent_of_heat": 2.5}], "heat_capacity_weighted_anharmonic_linewidth_percent_of_frequency": 3.8, "cubic_forces_at_classical_thermal_displacements_percent_of_harmonic": 20, "four_phonon_percent_of_heat_carrying_phonons_scattering": 11, "tunnelling_percent_of_conductivity": 38}, "structure": {"cell": {"a": 5.659, "b": 10.422, "c": 12.959}, "sites": [["Sr", "4a", 0, 0.1594, 0], ["Mn", "4a", 0, 0.0061, 0.2487], ["Mn", "4a", 0, 0.1677, 0.4934], ["Mn", "4a", 0, 0.4892, 0.5986], ["Mn", "4a", 0, 0.4976, 0.3934], ["Mn", "8b", 0.2489, 0.2431, 0.7481], ["O", "4a", 0, 0.1757, 0.6662], ["O", "4a", 0, 0.1875, 0.3312], ["O", "4a", 0, 0.3086, 0.8312], ["O", "4a", 0, 0.3261, 0.1642], ["O", "4a", 0, 0.3477, 0.5073], ["O", "8b", 0.2224, 0.4448, 0.9995], ["O", "8b", 0.239, 0.0864, 0.8251], ["O", "8b", 0.2402, 0.0961, 0.1724]], "relaxed_in": "r²SCAN+U (U = 1.7 eV on Mn)", "starting_structure": "a guess, made by putting other elements into another crystal's structure, and relaxing or resizing it with learned potentials"}, "ground_state": {"method": "r²SCAN+U", "program": "dft", "energy_above_hull_meV_per_atom": 21, "magnetic_order": "antiferromagnetic", "kind_of_order_is_decided_in_this_method": false}, "notes_on_the_results": {"notes": ["The conductivity would be 8% higher without four-phonon scattering, and unchanged in the relaxation-time approximation.", "Our own correction for the longest sound waves, which phono3py's mesh samples poorly, gives 11% of the conductivity.", "The grains' walls are taken to scatter every phonon. The conductivity in grains includes 0.88 W/(m K) of tunnelling, which was calculated again with the walls' scattering added to the modes' widths. The values by axis within one grain include tunnelling.", "Tunnelling isn't calculated again for the mean values without four-phonon scattering and with one isotope of each element, but is held at 0.88 W/(m K).", "By the fitted force constants, the lowest optical mode at Γ is 75 cm⁻¹, moving the atoms mostly along a, with 62% of its kinetic energy on Mn (35% on Mn5 and 14% on Mn1) and 35% on O; and the lowest mode of the waves that double the cell, at q = (0, 0, 1/2), is 43 cm⁻¹, moving the atoms mostly along a, with 55% of its kinetic energy on Mn (20% on Mn5), 29% on O and 16% on Sr. A mode can be low because its atoms are heavy, so these shares needn't show which atom is held most loosely.", "A separate calculation of its harmonic spectrum, by frozen waves, found no imaginary mode at its own wavevectors.", "The remaining notes are on the crystal's structure and ground state.", "The crystal's relaxation began in space group Cmcm with 36 atoms in the primitive cell, and didn't keep that symmetry.", "The magnetic order is undecided, since the runs disagree on how the lowest states rank.", "Against the structure on which the magnetic orders were first compared, the lowest one's relaxation shifts atoms by up to 0.12 Å."]}, "run_times": {"this_property": ["Drawing of randomly displaced supercells: 4 s on 4 vCPUs (Intel Xeon).", "r²SCAN+U single point, 74 runs (spin-polarised): from 40 s (144 atoms, 3 k-points) to 7.2 min (180 atoms, 2×2×2 k-mesh) on 16 vCPUs, summing to 2.8 h.", "PBEsol+U single point, 8 runs (36 atoms, spin-polarised): from 10 s to 88 s (both of those: 32 k-points) on 16 vCPUs, summing to 5.6 min.", "PBEsol+U search for the lowest filling of the orbitals (36 atoms, 12 k-points, spin-polarised, light settings): 48 s on 4 vCPUs (AMD EPYC).", "PBEsol+U relaxation (36 atoms, 75 k-points, spin-polarised, 7 steps): 44 s on 16 vCPUs (AMD EPYC).", "PBEsol+U single point with band energies, 2 runs (36 atoms, 147 k-points, spin-polarised): 45 s (bands at 23 k-points) and 74 s (bands at 113 k-points) on 16 vCPUs (AMD EPYC).", "PBEsol+U DFPT permittivity and Born charges with their ground state (36 atoms, 147 k-points, further k-points of its own for the field's response, spin-polarised): 11 min on 16 vCPUs (Intel Xeon).", "phono3py and FourPhonon, phonon Boltzmann transport with three-phonon scattering and randomly sampled four-phonon processes, after a fit of force constants to given forces (36 atoms, 126 three-phonon q-points): 12 min on 16 vCPUs (AMD EPYC).", "Together these used 53 vCPU-hours."]}}